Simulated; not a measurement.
{"formula": "C14H6CrO6S", "space_group": "P-1", "property": "electric field gradients and quadrupole couplings", "method": {"name": "r²SCAN+rVV10", "program": "dft", "known_error": "In our tests on 74 crystals, 83 quadrupole couplings of various elements lay typically 10% from the measured ones, and within 25% four times in five, though small ones can be far off."}, "notes": ["The gradients are for atoms at rest. Vzz is the tensor's principal value of largest size. A coupling is the size of eQVzz/h, for the isotope's tabulated quadrupole moment Q (Stone, IAEA, INDC(NDS)-0833, 2021). A site's number counts its element's sites in the structure's order.", "Our tests had no ²H. Where water or a CH₃, NH₃ or NH₄ group turns, a measured coupling is an average, and can be far smaller."], "caution": "Some of these results are doubtful; see the notes after them.", "values": {"sites": {"Cr": {"Vzz_1e21_V_per_m2": 4.34, "asymmetry": 0.1, "isotope": "53Cr", "quadrupole_coupling_size_MHz": 15.7, "highest_NQR_line_MHz": 7.88}, "H1": {"Vzz_1e21_V_per_m2": 2.87, "asymmetry": 0.06, "isotope": "2H", "quadrupole_coupling_size_MHz": 0.198, "highest_NQR_line_MHz": 0.152}, "H2": {"Vzz_1e21_V_per_m2": 2.77, "asymmetry": 0.04, "isotope": "2H", "quadrupole_coupling_size_MHz": 0.192, "highest_NQR_line_MHz": 0.146}, "H3": {"Vzz_1e21_V_per_m2": 2.85, "asymmetry": 0.06, "isotope": "2H", "quadrupole_coupling_size_MHz": 0.197, "highest_NQR_line_MHz": 0.151}, "H4": {"Vzz_1e21_V_per_m2": 2.89, "asymmetry": 0.06, "isotope": "2H", "quadrupole_coupling_size_MHz": 0.2, "highest_NQR_line_MHz": 0.153}, "H5": {"Vzz_1e21_V_per_m2": 2.87, "asymmetry": 0.06, "isotope": "2H", "quadrupole_coupling_size_MHz": 0.199, "highest_NQR_line_MHz": 0.152}, "H6": {"Vzz_1e21_V_per_m2": 2.86, "asymmetry": 0.05, "isotope": "2H", "quadrupole_coupling_size_MHz": 0.198, "highest_NQR_line_MHz": 0.151}, "C1": {"Vzz_1e21_V_per_m2": -6.96, "asymmetry": 0.02}, "C2": {"Vzz_1e21_V_per_m2": -6.93, "asymmetry": 0.06}, "C3": {"Vzz_1e21_V_per_m2": 2.37, "asymmetry": 0.63}, "C4": {"Vzz_1e21_V_per_m2": -6.43, "asymmetry": 0.02}, "C5": {"Vzz_1e21_V_per_m2": 4.16, "asymmetry": 0.21}, "C6": {"Vzz_1e21_V_per_m2": -3.56, "asymmetry": 0.05}, "C7": {"Vzz_1e21_V_per_m2": -6.98, "asymmetry": 0.02}, "C8": {"Vzz_1e21_V_per_m2": 2.32, "asymmetry": 0.25}, "C9": {"Vzz_1e21_V_per_m2": -3.96, "asymmetry": 0.52}, "C10": {"Vzz_1e21_V_per_m2": 2.93, "asymmetry": 0.28}, "C11": {"Vzz_1e21_V_per_m2": 2.54, "asymmetry": 0.31}, "C12": {"Vzz_1e21_V_per_m2": 3.0, "asymmetry": 0.06}, "C13": {"Vzz_1e21_V_per_m2": 3.48, "asymmetry": 0.09}, "C14": {"Vzz_1e21_V_per_m2": -7.07, "asymmetry": 0.03}, "O1": {"Vzz_1e21_V_per_m2": -1.45, "asymmetry": 0.64, "Vzz_axis": "towards a neighbouring C", "isotope": "17O", "quadrupole_coupling_size_MHz": 0.898, "highest_NQR_line_MHz": 0.252}, "O2": {"Vzz_1e21_V_per_m2": -0.144, "asymmetry": 0.82, "Vzz_axis": "at 87° to its shortest bond (to C)", "isotope": "17O", "quadrupole_coupling_size_MHz": 0.089, "highest_NQR_line_MHz": 0.024}, "O3": {"Vzz_1e21_V_per_m2": 15.5, "asymmetry": 0.05, "Vzz_axis": "at 29° to its shortest bond (to C)", "isotope": "17O", "quadrupole_coupling_size_MHz": 9.59, "highest_NQR_line_MHz": 2.88}, "O4": {"Vzz_1e21_V_per_m2": -1.36, "asymmetry": 0.16, "Vzz_axis": "towards a neighbouring C", "isotope": "17O", "quadrupole_coupling_size_MHz": 0.84, "highest_NQR_line_MHz": 0.251}, "O5": {"Vzz_1e21_V_per_m2": -1.6, "asymmetry": 0.04, "Vzz_axis": "towards a neighbouring C", "isotope": "17O", "quadrupole_coupling_size_MHz": 0.991, "highest_NQR_line_MHz": 0.297}, "O6": {"Vzz_1e21_V_per_m2": -1.81, "asymmetry": 0.08, "Vzz_axis": "towards a neighbouring C", "isotope": "17O", "quadrupole_coupling_size_MHz": 1.12, "highest_NQR_line_MHz": 0.335}, "S": {"Vzz_1e21_V_per_m2": 15.7, "asymmetry": 0.53, "isotope": "33S", "quadrupole_coupling_size_MHz": 26.3, "highest_NQR_line_MHz": 13.8}}}, "structure": {"cell": {"a": 6.668, "b": 9.332, "c": 11.113, "alpha": 94.12, "beta": 99.63, "gamma": 99.45}, "sites": [["Cr", "2i", 0.1726, 0.1984, 0.3782], ["H", "2i", 0.138, 0.1761, 0.9068], ["H", "2i", 0.1839, 0.402, 0.8021], ["H", "2i", 0.2695, 0.679, 0.8221], ["H", "2i", 0.3584, 0.9122, 0.9567], ["H", "2i", 0.3646, 0.6755, 0.2755], ["H", "2i", 0.4127, 0.9102, 0.1826], ["C", "2i", 0.1105, 0.8847, 0.6602], ["C", "2i", 0.0928, 0.3824, 0.3672], ["C", "2i", 0.1815, 0.2831, 0.9579], ["C", "2i", 0.173, 0.2172, 0.5437], ["C", "2i", 0.2068, 0.4074, 0.9011], ["C", "2i", 0.207, 0.2905, 0.0875], ["C", "2i", 0.2578, 0.0163, 0.3971], ["C", "2i", 0.2614, 0.5461, 0.9718], ["C", "2i", 0.2895, 0.5491, 0.1], ["C", "2i", 0.2893, 0.6797, 0.921], ["C", "2i", 0.3443, 0.678, 0.1771], ["C", "2i", 0.3412, 0.8094, 0.9967], ["C", "2i", 0.3696, 0.8083, 0.1241], ["C", "2i", 0.4472, 0.3011, 0.3985], ["O", "2i", 0.0459, 0.4953, 0.3653], ["O", "2i", 0.1751, 0.2265, 0.6482], ["O", "2i", 0.263, 0.4216, 0.1539], ["O", "2i", 0.285, 0.928, 0.6883], ["O", "2i", 0.3092, 0.9064, 0.4117], ["O", "2i", 0.3908, 0.6293, 0.5905], ["S", "2i", 0.1668, 0.1422, 0.162]], "relaxed_in": "r²SCAN+rVV10", "starting_structure": "a measured one from the Crystallography Open Database"}, "ground_state": {"method": "r²SCAN+rVV10", "program": "dft", "energy_above_hull_meV_per_atom": 350, "magnetic_order": "none"}, "notes_on_the_results": {"notes": ["By Löwdin's projections, O3's p orbital along the axis of Vzz holds 1.27 electrons, and the two across it 1.68 each on average; O5's p orbital along the axis of Vzz holds 1.58 electrons, and the two across it 1.49 each on average; O6's p orbital along the axis of Vzz holds 1.58 electrons, and the two across it 1.49 each on average. These counts move charge from anions to cations, so they compare only between sites with like neighbours, and to about 0.03 electron. In our tests such counts followed large changes of a gradient, but not always those of about 10%.", "Where the asymmetry is near 1, Vzz's sign and axis say little.", "The remaining notes are on the crystal's structure and ground state.", "The crystal's relaxation moved far from the starting structure.", "Its volume ends 7% smaller than in the measured structure from which it began. The calculation leaves out thermal and zero-point expansion.", "In our tests on crystals of molecules, so narrow a gap in r²SCAN+rVV10 was typically 25 to 40% narrower than HSE06's."]}, "run_times": {"this_property": ["r²SCAN+rVV10 single point with electric field gradients (56 atoms, 72 k-points): 79 s on 16 vCPUs (Intel Xeon).", "r²SCAN+rVV10 single point (56 atoms, 72 k-points): 67 s on 16 vCPUs (Intel Xeon).", "Together these used 39 vCPU-minutes."]}}